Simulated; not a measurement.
{"formula": "Sr3Ga3Ge2TaO14", "space_group": "P321", "property": "shifts of the vibrations at Γ with pressure", "method": {"name": "harmonic modes at Γ, from force constants by perturbation theory in r²SCAN, in cells with 2% less and more volume, with the shape and atoms relaxed", "program": "The DFT code, with our own scripts for the modes and their slopes", "known_error": "In our tests on 14 insulators without moments, half of 62 measured slopes, all under 10 cm⁻¹ per GPa, were met within 0.4, and nine in ten within 1.1."}, "notes": ["A Grüneisen parameter is −d ln ν/d ln V, and a slope is that times the frequency over the bulk modulus, both at zero pressure and 0 K.", "In our tests, two codes' Grüneisen parameters differed by up to 0.15 for lines above 170 cm⁻¹, and mostly by up to 0.4 for those from 90 to 150, and none under 90 was compared. For a line near 90 cm⁻¹ that pressure softens fast, they were −5.9 and −4.4.", "Polar modes are taken at their transverse frequencies.", "The values leave out spin–orbit coupling.", "The remaining notes are on the crystal's structure and ground state.", "In a wide-gap oxide of Ti, V, Nb, Ta, Mo or W, the gap in r²SCAN is typically 0 to 15% below the measured edge of absorption, by our tests."], "values": {"highest_mode_slope_cm-1_per_GPa": 4.8, "highest_mode_gruneisen_parameter": 0.59, "least_gruneisen_parameter_of_modes_from_50_cm-1": -1.3, "modes": [{"frequency_cm-1": 57, "symmetry": "A2", "allowed_in": "infrared", "gruneisen_parameter": 3.7, "slope_cm-1_per_GPa": 2.1, "kinetic_energy_and_motion": "O 66%, Sr 24%"}, {"frequency_cm-1": 96, "symmetry": "A2", "allowed_in": "infrared", "gruneisen_parameter": -0.4, "slope_cm-1_per_GPa": -0.3, "kinetic_energy_and_motion": "Ta 35%, O 30%, Sr 17%"}, {"frequency_cm-1": 96, "symmetry": "E", "allowed_in": "Raman and infrared", "gruneisen_parameter": 1.7, "slope_cm-1_per_GPa": 1.6, "kinetic_energy_and_motion": "Sr 69%, Ta 23%"}, {"frequency_cm-1": 103, "symmetry": "E", "allowed_in": "Raman and infrared", "gruneisen_parameter": -0.7, "slope_cm-1_per_GPa": -0.7, "kinetic_energy_and_motion": "Ga 47%, O 20%, Ge 16%"}, {"frequency_cm-1": 119, "symmetry": "E", "allowed_in": "Raman and infrared", "gruneisen_parameter": 1.4, "slope_cm-1_per_GPa": 1.7, "kinetic_energy_and_motion": "Sr 83%"}, {"frequency_cm-1": 124, "symmetry": "A1", "allowed_in": "Raman", "gruneisen_parameter": 1.3, "slope_cm-1_per_GPa": 1.6, "kinetic_energy_and_motion": "Sr 74%"}, {"frequency_cm-1": 128, "symmetry": "E", "allowed_in": "Raman and infrared", "gruneisen_parameter": 1.3, "slope_cm-1_per_GPa": 1.6, "kinetic_energy_and_motion": "Sr 30%, Ge 27%, O 23%"}, {"frequency_cm-1": 133, "symmetry": "A2", "allowed_in": "infrared", "gruneisen_parameter": 1.8, "slope_cm-1_per_GPa": 2.3, "kinetic_energy_and_motion": "Sr 75%, Ga 17%"}, {"frequency_cm-1": 152, "symmetry": "A2", "allowed_in": "infrared", "gruneisen_parameter": -1.3, "slope_cm-1_per_GPa": -2.0, "kinetic_energy_and_motion": "O 64%, Ga 17%"}, {"frequency_cm-1": 157, "symmetry": "E", "allowed_in": "Raman and infrared", "gruneisen_parameter": 0.7, "slope_cm-1_per_GPa": 1.1, "kinetic_energy_and_motion": "O 35%, Sr 26%, Ta 21%"}, {"frequency_cm-1": 164, "symmetry": "A1", "allowed_in": "Raman", "gruneisen_parameter": 0.9, "slope_cm-1_per_GPa": 1.5, "kinetic_energy_and_motion": "Ge 58%, O 33%"}, {"frequency_cm-1": 174, "symmetry": "E", "allowed_in": "Raman and infrared", "gruneisen_parameter": 1.81, "slope_cm-1_per_GPa": 3.1, "kinetic_energy_and_motion": "O 37%, Sr 32%, Ge 16%"}, {"frequency_cm-1": 185, "symmetry": "E", "allowed_in": "Raman and infrared", "gruneisen_parameter": 1.64, "slope_cm-1_per_GPa": 3.0, "kinetic_energy_and_motion": "O 53%, Sr 18%, Ga 16%"}, {"frequency_cm-1": 193, "symmetry": "A1", "allowed_in": "Raman", "gruneisen_parameter": 1.79, "slope_cm-1_per_GPa": 3.4, "kinetic_energy_and_motion": "Ga 45%, O 34%, Sr 19%"}, {"frequency_cm-1": 203, "symmetry": "A2", "allowed_in": "infrared", "gruneisen_parameter": 0.95, "slope_cm-1_per_GPa": 1.9, "kinetic_energy_and_motion": "Ge 34%, Ga 32%, Sr 19%"}, {"frequency_cm-1": 218, "symmetry": "E", "allowed_in": "Raman and infrared", "gruneisen_parameter": 0.93, "slope_cm-1_per_GPa": 2.0, "kinetic_energy_and_motion": "Ga 57%, O 33%"}, {"frequency_cm-1": 229, "symmetry": "A1", "allowed_in": "Raman", "gruneisen_parameter": 0.32, "slope_cm-1_per_GPa": 0.7, "kinetic_energy_and_motion": "O 93%"}, {"frequency_cm-1": 242, "symmetry": "E", "allowed_in": "Raman and infrared", "gruneisen_parameter": 0.71, "slope_cm-1_per_GPa": 1.7, "kinetic_energy_and_motion": "O 75%, Ga 22%"}, {"frequency_cm-1": 244, "symmetry": "A2", "allowed_in": "infrared", "gruneisen_parameter": 1.45, "slope_cm-1_per_GPa": 3.5, "kinetic_energy_and_motion": "O 42%, Ga 32%, Sr 22%"}, {"frequency_cm-1": 269, "symmetry": "E", "allowed_in": "Raman and infrared", "gruneisen_parameter": 0.76, "slope_cm-1_per_GPa": 2.0, "kinetic_energy_and_motion": "O 78%"}, {"frequency_cm-1": 273, "symmetry": "A2", "allowed_in": "infrared", "gruneisen_parameter": 0.75, "slope_cm-1_per_GPa": 2.0, "kinetic_energy_and_motion": "Ta 36%, Ga 34%, O 24%"}, {"frequency_cm-1": 285, "symmetry": "E", "allowed_in": "Raman and infrared", "gruneisen_parameter": 0.33, "slope_cm-1_per_GPa": 0.9, "kinetic_energy_and_motion": "O 66%"}, {"frequency_cm-1": 291, "symmetry": "E", "allowed_in": "Raman and infrared", "gruneisen_parameter": 0.49, "slope_cm-1_per_GPa": 1.4, "kinetic_energy_and_motion": "O 82%"}, {"frequency_cm-1": 334, "symmetry": "E", "allowed_in": "Raman and infrared", "gruneisen_parameter": 0.42, "slope_cm-1_per_GPa": 1.4, "kinetic_energy_and_motion": "O 75%, Ge 20%"}, {"frequency_cm-1": 341, "symmetry": "A1", "allowed_in": "Raman", "gruneisen_parameter": 0.29, "slope_cm-1_per_GPa": 1.0, "kinetic_energy_and_motion": "O 73%, Ga 25%"}, {"frequency_cm-1": 368, "symmetry": "E", "allowed_in": "Raman and infrared", "gruneisen_parameter": 0.57, "slope_cm-1_per_GPa": 2.1, "kinetic_energy_and_motion": "O 83%"}, {"frequency_cm-1": 447, "symmetry": "E", "allowed_in": "Raman and infrared", "gruneisen_parameter": 1.33, "slope_cm-1_per_GPa": 5.8, "kinetic_energy_and_motion": "O 93%"}, {"frequency_cm-1": 484, "symmetry": "E", "allowed_in": "Raman and infrared", "gruneisen_parameter": 1.14, "slope_cm-1_per_GPa": 5.4, "kinetic_energy_and_motion": "O 80%"}, {"frequency_cm-1": 492, "symmetry": "A2", "allowed_in": "infrared", "gruneisen_parameter": 1.05, "slope_cm-1_per_GPa": 5.1, "kinetic_energy_and_motion": "O 88%"}, {"frequency_cm-1": 500, "symmetry": "E", "allowed_in": "Raman and infrared", "gruneisen_parameter": 1.15, "slope_cm-1_per_GPa": 5.7, "kinetic_energy_and_motion": "O 81%"}, {"frequency_cm-1": 521, "symmetry": "A1", "allowed_in": "Raman", "gruneisen_parameter": 0.86, "slope_cm-1_per_GPa": 4.4, "kinetic_energy_and_motion": "O 81%"}, {"frequency_cm-1": 532, "symmetry": "A2", "allowed_in": "infrared", "gruneisen_parameter": 0.96, "slope_cm-1_per_GPa": 5.1, "kinetic_energy_and_motion": "O 75%"}, {"frequency_cm-1": 544, "symmetry": "E", "allowed_in": "Raman and infrared", "gruneisen_parameter": 1.05, "slope_cm-1_per_GPa": 5.7, "kinetic_energy_and_motion": "O 83%"}, {"frequency_cm-1": 554, "symmetry": "A1", "allowed_in": "Raman", "gruneisen_parameter": 1.44, "slope_cm-1_per_GPa": 7.9, "kinetic_energy_and_motion": "O 99%"}, {"frequency_cm-1": 605, "symmetry": "A2", "allowed_in": "infrared", "gruneisen_parameter": 1.02, "slope_cm-1_per_GPa": 6.1, "kinetic_energy_and_motion": "O 87%; stretches Ga–O"}, {"frequency_cm-1": 632, "symmetry": "E", "allowed_in": "Raman and infrared", "gruneisen_parameter": 0.62, "slope_cm-1_per_GPa": 3.9, "kinetic_energy_and_motion": "O 95%; stretches Ga–O"}, {"frequency_cm-1": 679, "symmetry": "E", "allowed_in": "Raman and infrared", "gruneisen_parameter": 0.94, "slope_cm-1_per_GPa": 6.3, "kinetic_energy_and_motion": "O 91%; stretches Ga–O"}, {"frequency_cm-1": 735, "symmetry": "E", "allowed_in": "Raman and infrared", "gruneisen_parameter": 0.69, "slope_cm-1_per_GPa": 5.0, "kinetic_energy_and_motion": "O 89%; stretches Ge–O"}, {"frequency_cm-1": 788, "symmetry": "A2", "allowed_in": "infrared", "gruneisen_parameter": 0.39, "slope_cm-1_per_GPa": 3.1, "kinetic_energy_and_motion": "O 86%; stretches Ge–O"}, {"frequency_cm-1": 789, "symmetry": "A1", "allowed_in": "Raman", "gruneisen_parameter": 0.4, "slope_cm-1_per_GPa": 3.1, "kinetic_energy_and_motion": "O 90%; stretches Ge–O"}, {"frequency_cm-1": 795, "symmetry": "E", "allowed_in": "Raman and infrared", "gruneisen_parameter": 0.51, "slope_cm-1_per_GPa": 4.0, "kinetic_energy_and_motion": "O 90%; stretches Ge–O and Ga–O"}, {"frequency_cm-1": 795, "symmetry": "A1", "allowed_in": "Raman", "gruneisen_parameter": 0.4, "slope_cm-1_per_GPa": 3.1, "kinetic_energy_and_motion": "O 96%"}, {"frequency_cm-1": 820, "symmetry": "A2", "allowed_in": "infrared", "gruneisen_parameter": 0.61, "slope_cm-1_per_GPa": 5.0, "kinetic_energy_and_motion": "O 93%; stretches Ge–O and Ga–O"}, {"frequency_cm-1": 831, "symmetry": "A1", "allowed_in": "Raman", "gruneisen_parameter": 0.59, "slope_cm-1_per_GPa": 4.8, "kinetic_energy_and_motion": "O 93%; stretches Ge–O and Ga–O"}], "bulk_modulus_GPa": 101, "percent_change_of_axes_for_1_percent_of_volume": {"a": 0.39, "c": 0.22}}, "structure": {"cell": {"a": 8.395, "c": 5.118}, "sites": [["Sr", "3e", 0.4248, 0, 0], ["Ga", "3f", 0.7516, 0, 0.5], ["Ge", "2d", "1/3", "2/3", 0.4688], ["Ta", "1a", 0, 0, 0], ["O", "2d", "1/3", "2/3", 0.8038], ["O", "6g", 0.0905, 0.2183, 0.7674], ["O", "6g", 0.1589, 0.6951, 0.3204]], "relaxed_in": "r²SCAN", "starting_structure": "a calculated one from the Materials Cloud three-dimensional crystals database, as copied in the data set Massive Atomic Diversity"}, "ground_state": {"method": "r²SCAN", "program": "dft", "energy_above_hull_meV_per_atom": 0, "magnetic_order": "none"}, "notes_on_the_results": {"notes": ["A separate calculation of its harmonic spectrum, by frozen waves, found no imaginary mode at its own wavevectors."]}, "run_times": {"this_property": ["r²SCAN relaxation in a fixed cell, 5 runs (23 atoms, 180 k-points): from 12 s (2 steps) to 38 s (5 steps) on 16 vCPUs (AMD EPYC), summing to 2.2 min.", "r²SCAN DFPT Γ-point phonons with their ground state, 3 runs (23 atoms, 36 k-points): 45 to 63 s each on 16 vCPUs, summing to 2.8 min.", "Together these used 79 vCPU-minutes."]}}